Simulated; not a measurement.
{"formula": "Zr3Se", "space_group": "P4_2/n", "property": "surface energy and work function", "of": {"face": "(1 0 0)", "termination": "Zr, with Se at 0.14 Å beneath it as cut"}, "method": {"name": "r²SCAN on a slab", "program": "dft", "known_error": "In our r²SCAN tests, work functions were 0.2 eV too low on average and up to 0.7 (37 faces of 16 crystals), and five elements' mean surface energies within 21% of measurement; compounds' are untested."}, "notes": ["The surface stress is rough: in our test on one face of a metal, it went from 0.8 to 1.9 N/m with the mesh and the thickness.", "The cut breaks 29.9 Zr–Zr (2.93 to 3.44 Å) and 13.3 Zr–Se (2.80 to 2.85 Å) bonds per nm², for the two new faces together.", "The slab is bare and stoichiometric. A learned potential (PET-OMat) chose its cut and starting positions, from which r²SCAN relaxed it. A reconstruction may have been missed, and no other thickness was tried."], "structure": {"origin_choice": 2, "cell": {"a": 10.951, "c": 5.499}, "sites": [["Zr", "8g", 0.0356, 0.5673, 0.2335], ["Zr", "8g", 0.1093, 0.2256, 0.035], ["Zr", "8g", 0.147, 0.6643, 0.7039], ["Se", "8g", 0.0437, 0.2129, 0.5399]], "relaxed_in": "r²SCAN", "starting_structure": "a calculated one from the Alexandria database", "slab": {"atoms": 32, "thickness_A": 11.0, "surface_cell": {"a": 5.5, "b": 10.95, "gamma": 90.0}}}, "values": {"surface_energy_J_per_m2": 1.65, "work_function_eV": 3.24, "tensile_surface_stress_averaged_over_directions_N_per_m": 1.5, "outer_atoms_move_out_from_slab_middle_A": {"Zr": -0.27}}, "ground_state": {"method": "r²SCAN", "program": "dft", "energy_above_hull_meV_per_atom": 5, "magnetic_order": "none"}, "notes_on_the_results": {"notes": ["Another cut of this face gives 1.64 J/m²."]}, "run_times": {"this_property": ["The learned potential PET-OMat, first guess at the structure, which DFT may not use (32 atoms): 11 s on 4 vCPUs (AMD EPYC).", "The learned potential PET-OMat, screening and relaxations of candidate slabs, 4 runs: from 60 s (at most 112 atoms, 1 face) to 2.7 min (at most 112 atoms, 12 faces) on 16 vCPUs, summing to 6.7 min.", "r²SCAN relaxation in a fixed cell (64 atoms, 21 k-points, cell with vacuum, 5 steps): 5 s on one H100 GPU.", "r²SCAN relaxation in a fixed cell (64 atoms, 16 k-points, cell with vacuum, 8 steps): 3.7 min on 16 vCPUs (AMD EPYC).", "r²SCAN single point, 3 runs: from 3 s (32 atoms, 300 k-points) to 6 s (64 atoms, 40 k-points, cell with vacuum) on one H100 GPU, summing to 15 s.", "r²SCAN single point, 2 runs (32 atoms): 82 s (360 k-points) and 1.7 min (300 k-points) on 16 vCPUs (AMD EPYC).", "r²SCAN relaxation in a fixed cell, 3 runs (cell with vacuum, 6 steps): from 99 s (32 atoms, 28 k-points) to 5.2 min (64 atoms, 16 k-points) on 16 vCPUs (Intel Xeon), summing to 9.2 min.", "r²SCAN single point, 3 runs (cell with vacuum): from 47 s to 2.1 min (both of those: 32 atoms, 50 k-points) on 16 vCPUs (Intel Xeon), summing to 4.8 min.", "Together these used 7.4 vCPU-hours and 20 s of an H100.", "These runs were for 5 cuts of its faces together."]}}